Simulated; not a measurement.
{"material": "amorphous Ti₀.₈Zr₀.₂O₂ on SiGe₃", "family": "amorphous insulators on silicon, germanium and other cubic channels", "design": {"channel": "SiGe3", "host": "Ti", "guest": "Zr", "share": 0.2, "nitrogen": 0}, "what": "one periodic stack of amorphous Ti₀.₈Zr₀.₂O₂ and SiGe₃(001), with two interfaces", "formula": "Ti32Zr8Ge64O96Si24", "method": "A stack is periodic, with two abrupt interfaces on SiGe₃(001), and has no native oxide, interlayer, hydrogen or fixed charge. The insulator has just enough extra anions to take the electrons of the faces' cut bonds. The channel is an unstrained, ordered cell of eight atoms, and not a random alloy. The insulator was melted and quenched between the faces by the learned potential PET-MAD, with every mass set to 25 u, under restraints that keep the channel whole, its back bonds free of anions, the anions apart and the film unpolarised. Then r²SCAN relaxed it for up to about eight steps at one k-point, with the channel's inner planes held, and lined up the two sides by the potentials at their atoms. The insulator's edges are medians over 6 cells of the glass alone, which PET-MAD quenched and r²SCAN relaxed. They are from PBE0 with 1/ε∞ of exact exchange, in one snapshot of PET-MAD's zero-point and 300 K vibrations. The channel's edges are HSE06's at r²SCAN's lattice, with the valence edge raised as spin–orbit coupling raises r²SCAN's. The code is our DFT code, but for the channel's lattice and spin–orbit shift and the glass's ε∞, which are VASP's.", "check_against_measurements": {"summary": "This method failed its check, against internal photoemission from one group on 12 channels and photoemission from seven groups on silicon. Between channels, a change in the insulator's conduction edge over the channel's valence edge was 0.68 eV off (root mean square), where 0.5 was allowed and predicting no change gives 0.70. A change of insulator was 0.69 eV off for electrons, against 0.64, and 0.87 for holes, against 0.92. Without silica, both were about twice as far off as predicting no change. Against internal photoemission, the conduction edges of insulators other than silica lay 0.5 eV too low on silicon, on average, and 0.5 eV too high on germanium. Barriers for holes were 0.7 eV too high on average, and Al₂O₃'s and HfO₂'s on silicon 0.9 to 2.3 eV too high. Nine of the alloy channels weren't compared, SiGe among them. The channel's gap, which the barrier for electrons subtracts, is unchecked, as are the density, the permittivity and the bonds.", "properties": {}}, "caveats": ["The potential feels no long-range field, and it sets where the ions near the interface end up, and so the interface's dipole. Melting eight pairs again in r²SCAN moved their mean barriers by up to 0.7 eV, and the standard errors leave that out.", "A stack has a gap if r²SCAN gives it over 0.3 eV at its one k-point. The others are averaged in, and the mean is unsound if they are the majority.", "By our own rule, a cell is partly crystallised if its cations' strongest Bragg peak is over half a perfect crystal's. Glassy ones have 0.15 to 0.4 of it, and some lie between.", "The hybrid's gaps of these glasses can miss those of real films by about 2 eV either way. Silica's is 9.9 eV against a measured 8.9 (Afanas'ev and Stesmans, 2000)."], "this_stack": {"electron_barrier_ev": 1.0, "hole_barrier_ev": 2.963, "r2scan_gap_at_one_k_point_ev": 1.138}, "mean_of_all_stacks": {"electron_barrier_ev": 0.874, "hole_barrier_ev": 3.089, "percent_with_a_gap": 90.0}, "partly_crystallised": false, "strongest_bragg_peak_of_the_cations": 0.225, "mean_atom_of_the_channel_faces": {"bonds_to_insulator_anions": 2.0, "bonds_to_insulator_cations": 0.0, "bonds_along_the_face": 0.0, "share_with_under_four_bonds": 0.0}, "largest_force_left_ev_angstrom": 0.111, "quench_ps": 13.8, "structure_from_learned_potential": {"lattice_angstrom": [[11.229, 0.0, 0.0], [0.0, 11.229, 0.0], [0.0, 0.0, 30.076]], "sites_fractional": [["Ge", 0.002, 0.0132, 0.4726], ["Ge", 0.2137, 0.2295, 0.4675], ["Ge", 0.9896, 0.5055, 0.4595], ["Ge", 0.2733, 0.7432, 0.4717], ["Ge", 0.5117, 0.018, 0.4702], ["Ge", 0.7334, 0.2381, 0.4734], ["Ge", 0.53, 0.5121, 0.462], ["Ge", 0.7179, 0.7378, 0.4561], ["Ge", 0.3654, 0.1229, 0.4231], ["Ge", 0.3693, 0.6088, 0.4193], ["Ge", 0.866, 0.1203, 0.423], ["Ge", 0.8722, 0.6349, 0.4138], ["Si", 0.1147, 0.3701, 0.4182], ["Si", 0.1297, 0.8741, 0.4278], ["Si", 0.6406, 0.3733, 0.4191], ["Si", 0.6089, 0.883, 0.4163], ["Si", 0.2463, 0.995, 0.3766], ["Si", 0.2428, 0.4904, 0.3738], ["Si", 0.7459, 0.9976, 0.3743], ["Si", 0.7519, 0.4995, 0.3722], ["Ge", 0.9925, 0.2439, 0.3741], ["Ge", 0.0088, 0.7609, 0.3746], ["Ge", 0.5, 0.2511, 0.3767], ["Ge", 0.4913, 0.7464, 0.3734], ["Ge", 0.1264, 0.1236, 0.3267], ["Ge", 0.3736, 0.3764, 0.3267], ["Ge", 0.1264, 0.6236, 0.3267], ["Ge", 0.3736, 0.8764, 0.3267], ["Ge", 0.6264, 0.1236, 0.3267], ["Ge", 0.8736, 0.3764, 0.3267], ["Ge", 0.6264, 0.6236, 0.3267], ["Ge", 0.8736, 0.8764, 0.3267], ["Ge", 0.0014, 0.9986, 0.279], ["Ge", 0.2486, 0.2514, 0.279], ["Ge", 0.0014, 0.4986, 0.279], ["Ge", 0.2486, 0.7514, 0.279], ["Ge", 0.5014, 0.9986, 0.279], ["Ge", 0.7486, 0.2514, 0.279], ["Ge", 0.5014, 0.4986, 0.279], ["Ge", 0.7486, 0.7514, 0.279], ["Ge", 0.3736, 0.1236, 0.2323], ["Ge", 0.3736, 0.6236, 0.2323], ["Ge", 0.8736, 0.1236, 0.2323], ["Ge", 0.8736, 0.6236, 0.2323], ["Si", 0.1264, 0.3764, 0.2323], ["Si", 0.1264, 0.8764, 0.2323], ["Si", 0.6264, 0.3764, 0.2323], ["Si", 0.6264, 0.8764, 0.2323], ["Si", 0.2486, 0.9986, 0.1867], ["Si", 0.2486, 0.4986, 0.1867], ["Si", 0.7486, 0.9986, 0.1867], ["Si", 0.7486, 0.4986, 0.1867], ["Ge", 0.0014, 0.2514, 0.1867], ["Ge", 0.0014, 0.7514, 0.1867], ["Ge", 0.5014, 0.2514, 0.1867], ["Ge", 0.5014, 0.7514, 0.1867], ["Ge", 0.1264, 0.1236, 0.14], ["Ge", 0.3736, 0.3764, 0.14], ["Ge", 0.1264, 0.6236, 0.14], ["Ge", 0.3736, 0.8764, 0.14], ["Ge", 0.6264, 0.1236, 0.14], ["Ge", 0.8736, 0.3764, 0.14], ["Ge", 0.6264, 0.6236, 0.14], ["Ge", 0.8736, 0.8764, 0.14], ["Ge", 0.002, 0.0014, 0.0916], ["Ge", 0.2501, 0.2484, 0.0918], ["Ge", 0.0014, 0.5029, 0.0909], ["Ge", 0.2511, 0.7489, 0.0925], ["Ge", 0.5097, 0.9994, 0.0899], ["Ge", 0.7437, 0.2542, 0.0906], ["Ge", 0.5009, 0.5037, 0.0905], ["Ge", 0.7519, 0.7498, 0.0896], ["Ge", 0.3792, 0.1254, 0.0446], ["Ge", 0.3704, 0.6251, 0.0432], ["Ge", 0.8673, 0.122, 0.0454], ["Ge", 0.8824, 0.6302, 0.0406], ["Si", 0.1321, 0.3809, 0.0468], ["Si", 0.1422, 0.8859, 0.0482], ["Si", 0.6281, 0.3875, 0.0426], ["Si", 0.6416, 0.8816, 0.0409], ["Si", 0.2804, 0.9816, 0.9995], ["Si", 0.2619, 0.4833, 0.9975], ["Si", 0.7915, 0.9795, 0.9926], ["Si", 0.7738, 0.4862, 0.9962], ["Ge", 0.9866, 0.2663, 0.005], ["Ge", 0.0112, 0.7817, 0.999], ["Ge", 0.4759, 0.2801, 0.9992], ["Ge", 0.4862, 0.7746, 0.0008], ["Ti", 0.8311, 0.4785, 0.5487], ["Zr", 0.7633, 0.2433, 0.5967], ["Ti", 0.7208, 0.7628, 0.8162], ["O", 0.6343, 0.8556, 0.6972], ["Ti", 0.0207, 0.8959, 0.5701], ["O", 0.4949, 0.1776, 0.6853], ["O", 0.27, 0.2912, 0.517], ["O", 0.5251, 0.7108, 0.8588], ["O", 0.001, 0.9637, 0.6849], ["O", 0.7439, 0.0218, 0.9445], ["O", 0.8403, 0.7804, 0.7792], ["O", 0.8585, 0.865, 0.5936], ["O", 0.6094, 0.1618, 0.7544], ["Ti", 0.7017, 0.9931, 0.8851], ["Ti", 0.4236, 0.9632, 0.8429], ["Ti", 0.898, 0.871, 0.7297], ["Ti", 0.1324, 0.7645, 0.7736], ["O", 0.0503, 0.7612, 0.608], ["O", 0.9265, 0.2322, 0.6377], ["O", 0.7359, 0.1096, 0.8473], ["Zr", 0.9097, 0.3316, 0.9108], ["O", 0.4308, 0.0937, 0.8092], ["Ti", 0.9112, 0.1198, 0.6845], ["O", 0.803, 0.9954, 0.7222], ["Ti", 0.8496, 0.6152, 0.9049], ["O", 0.2849, 0.9673, 0.8732], ["O", 0.0438, 0.9072, 0.7632], ["O", 0.4983, 0.4297, 0.5113], ["Ti", 0.5241, 0.3395, 0.6982], ["O", 0.2573, 0.9444, 0.6651], ["O", 0.4559, 0.7706, 0.6366], ["O", 0.9156, 0.3829, 0.5834], ["O", 0.0818, 0.8095, 0.5269], ["O", 0.9061, 0.6189, 0.5644], ["Ti", 0.29, 0.4925, 0.6488], ["Ti", 0.2043, 0.2593, 0.728], ["Zr", 0.6332, 0.0491, 0.6941], ["O", 0.1098, 0.1236, 0.4884], ["O", 0.775, 0.2718, 0.5285], ["O", 0.5465, 0.7152, 0.952], ["O", 0.4366, 0.4808, 0.6858], ["O", 0.0955, 0.1552, 0.6976], ["Ti", 0.1716, 0.0572, 0.8999], ["O", 0.279, 0.6832, 0.5281], ["O", 0.5592, 0.9909, 0.6317], ["O", 0.214, 0.048, 0.9592], ["O", 0.3782, 0.8844, 0.9831], ["O", 0.4913, 0.6186, 0.5681], ["Ti", 0.9454, 0.581, 0.7113], ["O", 0.7563, 0.1129, 0.6511], ["O", 0.8695, 0.3767, 0.9861], ["O", 0.4107, 0.8223, 0.4831], ["O", 0.609, 0.1422, 0.4794], ["Ti", 0.663, 0.2164, 0.8096], ["Zr", 0.4455, 0.7899, 0.5486], ["O", 0.6771, 0.3418, 0.6754], ["O", 0.7245, 0.6966, 0.6322], ["O", 0.4375, 0.7149, 0.722], ["O", 0.9679, 0.5017, 0.9129], ["O", 0.0116, 0.2244, 0.9489], ["O", 0.1669, 0.4669, 0.8597], ["O", 0.9796, 0.7054, 0.8714], ["O", 0.6213, 0.8362, 0.5716], ["O", 0.768, 0.8319, 0.4988], ["Zr", 0.0313, 0.3831, 0.639], ["O", 0.2315, 0.828, 0.7313], ["O", 0.9047, 0.7465, 0.6888], ["O", 0.6102, 0.6778, 0.7723], ["O", 0.7368, 0.3186, 0.9037], ["O", 0.1644, 0.5105, 0.6043], ["Zr", 0.145, 0.6116, 0.8972], ["Zr", 0.1109, 0.6434, 0.558], ["O", 0.1425, 0.309, 0.7778], ["O", 0.8618, 0.4559, 0.4889], ["O", 0.3845, 0.4048, 0.6024], ["Ti", 0.9496, 0.8397, 0.9039], ["O", 0.1989, 0.7191, 0.8252], ["O", 0.0304, 0.9777, 0.8911], ["O", 0.8102, 0.5496, 0.7375], ["O", 0.87, 0.2104, 0.7283], ["O", 0.9189, 0.9117, 0.9829], ["O", 0.0729, 0.7656, 0.9439], ["Ti", 0.7608, 0.9161, 0.5499], ["O", 0.4952, 0.9915, 0.5292], ["O", 0.4694, 0.9741, 0.7288], ["O", 0.3168, 0.6526, 0.891], ["O", 0.6236, 0.6306, 0.4835], ["O", 0.4051, 0.8341, 0.8033], ["O", 0.194, 0.1985, 0.8719], ["O", 0.6876, 0.4505, 0.5784], ["Ti", 0.1318, 0.3214, 0.8392], ["O", 0.7123, 0.0695, 0.566], ["O", 0.5856, 0.4243, 0.7474], ["Ti", 0.146, 0.9875, 0.7132], ["O", 0.5201, 0.2361, 0.9456], ["O", 0.5443, 0.9679, 0.8835], ["Ti", 0.5012, 0.568, 0.7496], ["O", 0.3988, 0.5622, 0.7947], ["Ti", 0.5333, 0.8353, 0.7538], ["O", 0.1879, 0.5408, 0.9579], ["Ti", 0.5455, 0.0833, 0.581], ["O", 0.8382, 0.7459, 0.9371], ["Ti", 0.5233, 0.467, 0.5689], ["Ti", 0.6092, 0.8127, 0.6372], ["O", 0.0625, 0.6383, 0.7497], ["Ti", 0.5771, 0.3294, 0.9002], ["O", 0.5231, 0.4819, 0.9045], ["Ti", 0.5865, 0.6273, 0.9041], ["O", 0.114, 0.0186, 0.5897], ["O", 0.2593, 0.6495, 0.6647], ["O", 0.3639, 0.1301, 0.5891], ["O", 0.7319, 0.6273, 0.863], ["O", 0.9279, 0.9882, 0.5252], ["Ti", 0.3686, 0.6838, 0.8357], ["O", 0.3704, 0.2872, 0.7388], ["O", 0.5465, 0.2816, 0.8447], ["O", 0.7365, 0.5396, 0.9476], ["O", 0.158, 0.2709, 0.6047], ["O", 0.6324, 0.8928, 0.7976], ["O", 0.7932, 0.8668, 0.8658], ["Zr", 0.7862, 0.3711, 0.7313], ["Ti", 0.8866, 0.7007, 0.6247], ["Ti", 0.2902, 0.2787, 0.5766], ["O", 0.0849, 0.5603, 0.5004], ["O", 0.1997, 0.3896, 0.6811], ["O", 0.579, 0.2376, 0.5914], ["Ti", 0.3325, 0.7798, 0.6809], ["O", 0.7644, 0.3291, 0.7958], ["O", 0.3617, 0.3857, 0.9842], ["O", 0.3167, 0.8807, 0.5785], ["O", 0.9783, 0.3013, 0.8522], ["O", 0.9517, 0.5593, 0.6464], ["Ti", 0.2631, 0.0045, 0.6075], ["O", 0.2586, 0.0928, 0.7433], ["O", 0.9636, 0.4113, 0.7041], ["Ti", 0.4233, 0.1292, 0.7496]]}, "structure_after_r2scan": {"lattice_angstrom": [[11.229, 0.0, 0.0], [0.0, 11.229, 0.0], [0.0, 0.0, 30.076]], "sites_fractional": [["Ge", 0.0037, 0.0131, 0.4704], ["Ge", 0.2133, 0.224, 0.4642], ["Ge", 0.9841, 0.4988, 0.4616], ["Ge", 0.2746, 0.7521, 0.4642], ["Ge", 0.511, 0.0151, 0.4678], ["Ge", 0.7256, 0.2372, 0.4732], ["Ge", 0.5238, 0.5182, 0.4606], ["Ge", 0.7131, 0.7385, 0.4557], ["Ge", 0.3658, 0.1209, 0.4214], ["Ge", 0.3667, 0.6096, 0.4158], ["Ge", 0.862, 0.1207, 0.424], ["Ge", 0.8713, 0.6327, 0.4161], ["Si", 0.1124, 0.3698, 0.4192], ["Si", 0.1265, 0.8766, 0.4254], ["Si", 0.6398, 0.3782, 0.4201], ["Si", 0.6115, 0.884, 0.4149], ["Si", 0.2465, 0.9952, 0.3746], ["Si", 0.2398, 0.4882, 0.3726], ["Si", 0.7473, 0.9982, 0.3732], ["Si", 0.7529, 0.4994, 0.372], ["Ge", 0.9912, 0.2431, 0.3741], ["Ge", 0.0058, 0.7587, 0.3742], ["Ge", 0.501, 0.253, 0.3764], ["Ge", 0.4933, 0.7473, 0.372], ["Ge", 0.1264, 0.1236, 0.3267], ["Ge", 0.3736, 0.3764, 0.3267], ["Ge", 0.1264, 0.6236, 0.3267], ["Ge", 0.3736, 0.8764, 0.3267], ["Ge", 0.6264, 0.1236, 0.3267], ["Ge", 0.8736, 0.3764, 0.3267], ["Ge", 0.6264, 0.6236, 0.3267], ["Ge", 0.8736, 0.8764, 0.3267], ["Ge", 0.0014, 0.9986, 0.279], ["Ge", 0.2486, 0.2514, 0.279], ["Ge", 0.0014, 0.4986, 0.279], ["Ge", 0.2486, 0.7514, 0.279], ["Ge", 0.5014, 0.9986, 0.279], ["Ge", 0.7486, 0.2514, 0.279], ["Ge", 0.5014, 0.4986, 0.279], ["Ge", 0.7486, 0.7514, 0.279], ["Ge", 0.3736, 0.1236, 0.2323], ["Ge", 0.3736, 0.6236, 0.2323], ["Ge", 0.8736, 0.1236, 0.2323], ["Ge", 0.8736, 0.6236, 0.2323], ["Si", 0.1264, 0.3764, 0.2323], ["Si", 0.1264, 0.8764, 0.2323], ["Si", 0.6264, 0.3764, 0.2323], ["Si", 0.6264, 0.8764, 0.2323], ["Si", 0.2486, 0.9986, 0.1867], ["Si", 0.2486, 0.4986, 0.1867], ["Si", 0.7486, 0.9986, 0.1867], ["Si", 0.7486, 0.4986, 0.1867], ["Ge", 0.0014, 0.2514, 0.1867], ["Ge", 0.0014, 0.7514, 0.1867], ["Ge", 0.5014, 0.2514, 0.1867], ["Ge", 0.5014, 0.7514, 0.1867], ["Ge", 0.1264, 0.1236, 0.14], ["Ge", 0.3736, 0.3764, 0.14], ["Ge", 0.1264, 0.6236, 0.14], ["Ge", 0.3736, 0.8764, 0.14], ["Ge", 0.6264, 0.1236, 0.14], ["Ge", 0.8736, 0.3764, 0.14], ["Ge", 0.6264, 0.6236, 0.14], ["Ge", 0.8736, 0.8764, 0.14], ["Ge", 0.0032, 0.9997, 0.0928], ["Ge", 0.2512, 0.2462, 0.0924], ["Ge", 0.0014, 0.5013, 0.0923], ["Ge", 0.2509, 0.7487, 0.0934], ["Ge", 0.508, 0.0009, 0.0904], ["Ge", 0.7437, 0.2534, 0.092], ["Ge", 0.4991, 0.5032, 0.0916], ["Ge", 0.7518, 0.7494, 0.0906], ["Ge", 0.3774, 0.124, 0.0432], ["Ge", 0.367, 0.6222, 0.0439], ["Ge", 0.8694, 0.1219, 0.0476], ["Ge", 0.88, 0.6246, 0.042], ["Si", 0.1294, 0.3763, 0.0487], ["Si", 0.1403, 0.8831, 0.0483], ["Si", 0.6251, 0.384, 0.0443], ["Si", 0.6403, 0.8822, 0.0427], ["Si", 0.2796, 0.9758, 0.9996], ["Si", 0.258, 0.4764, 0.0002], ["Si", 0.7931, 0.9791, 0.9967], ["Si", 0.7721, 0.4786, 0.9994], ["Ge", 0.9848, 0.2649, 0.0066], ["Ge", 0.0079, 0.7739, 0.0021], ["Ge", 0.4768, 0.2804, 0.9993], ["Ge", 0.4862, 0.7724, 0.0053], ["Ti", 0.8116, 0.4574, 0.547], ["Zr", 0.7582, 0.233, 0.5994], ["Ti", 0.7377, 0.7733, 0.8191], ["O", 0.6419, 0.8411, 0.7002], ["Ti", 0.0281, 0.8763, 0.564], ["O", 0.5001, 0.16, 0.6886], ["O", 0.2822, 0.2715, 0.5138], ["O", 0.4954, 0.745, 0.868], ["O", 0.0058, 0.9521, 0.682], ["O", 0.7543, 0.0314, 0.9486], ["O", 0.8527, 0.7819, 0.7801], ["O", 0.8668, 0.8528, 0.5919], ["O", 0.6172, 0.1496, 0.7575], ["Ti", 0.718, 0.0013, 0.8892], ["Ti", 0.4504, 0.9366, 0.8444], ["Ti", 0.9056, 0.8598, 0.7254], ["Ti", 0.1296, 0.7521, 0.772], ["O", 0.0527, 0.7357, 0.5996], ["O", 0.9299, 0.2193, 0.6371], ["O", 0.7516, 0.1184, 0.8513], ["Zr", 0.9066, 0.3174, 0.9102], ["O", 0.4394, 0.0689, 0.8107], ["Ti", 0.9153, 0.1086, 0.684], ["O", 0.8103, 0.9864, 0.7221], ["Ti", 0.835, 0.6048, 0.9087], ["O", 0.3082, 0.9355, 0.8732], ["O", 0.0522, 0.8988, 0.7592], ["O", 0.4961, 0.4339, 0.5095], ["Ti", 0.5284, 0.3236, 0.6967], ["O", 0.2613, 0.9146, 0.6646], ["O", 0.4606, 0.7511, 0.6455], ["O", 0.9035, 0.3742, 0.5841], ["O", 0.098, 0.7945, 0.5211], ["O", 0.8592, 0.6072, 0.5631], ["Ti", 0.29, 0.4656, 0.6451], ["Ti", 0.2101, 0.243, 0.7279], ["Zr", 0.6397, 0.0338, 0.6963], ["O", 0.1083, 0.1232, 0.4876], ["O", 0.7646, 0.2696, 0.5293], ["O", 0.5517, 0.7114, 0.9571], ["O", 0.4427, 0.436, 0.6689], ["O", 0.1037, 0.1371, 0.697], ["Ti", 0.1907, 0.0286, 0.8963], ["O", 0.2974, 0.6725, 0.5177], ["O", 0.5647, 0.9742, 0.6344], ["O", 0.2187, 0.0354, 0.9565], ["O", 0.3782, 0.8779, 0.985], ["O", 0.4857, 0.6142, 0.5707], ["Ti", 0.9461, 0.5731, 0.7068], ["O", 0.7595, 0.1007, 0.6525], ["O", 0.8645, 0.3691, 0.987], ["O", 0.4049, 0.8383, 0.4766], ["O", 0.5984, 0.1458, 0.4794], ["Ti", 0.6705, 0.2139, 0.811], ["Zr", 0.4658, 0.7761, 0.5376], ["O", 0.6854, 0.3242, 0.6747], ["O", 0.7236, 0.6852, 0.6339], ["O", 0.4525, 0.6849, 0.7279], ["O", 0.9566, 0.4891, 0.9119], ["O", 0.0094, 0.2208, 0.951], ["O", 0.1621, 0.4413, 0.8629], ["O", 0.978, 0.6894, 0.8722], ["O", 0.6251, 0.8278, 0.5731], ["O", 0.7688, 0.8262, 0.499], ["Zr", 0.0298, 0.3729, 0.635], ["O", 0.2407, 0.8065, 0.7337], ["O", 0.9072, 0.7367, 0.6857], ["O", 0.627, 0.6723, 0.783], ["O", 0.7332, 0.333, 0.9012], ["O", 0.1684, 0.5007, 0.6026], ["Zr", 0.134, 0.5865, 0.8999], ["Zr", 0.1452, 0.6335, 0.5537], ["O", 0.144, 0.2909, 0.7776], ["O", 0.8511, 0.4464, 0.487], ["O", 0.3726, 0.3847, 0.5922], ["Ti", 0.9582, 0.8222, 0.9044], ["O", 0.1934, 0.7088, 0.8244], ["O", 0.0491, 0.9533, 0.8889], ["O", 0.81, 0.5418, 0.7328], ["O", 0.8798, 0.202, 0.7279], ["O", 0.9144, 0.9026, 0.9876], ["O", 0.0696, 0.7521, 0.9471], ["Ti", 0.7628, 0.9062, 0.5507], ["O", 0.5104, 0.9755, 0.5265], ["O", 0.4778, 0.9602, 0.7305], ["O", 0.3029, 0.636, 0.8935], ["O", 0.5979, 0.6508, 0.4848], ["O", 0.4093, 0.8198, 0.7995], ["O", 0.2015, 0.1712, 0.8684], ["O", 0.6717, 0.4302, 0.5801], ["Ti", 0.1319, 0.297, 0.8394], ["O", 0.7195, 0.0601, 0.5673], ["O", 0.5837, 0.4206, 0.7445], ["Ti", 0.153, 0.9735, 0.711], ["O", 0.5227, 0.2451, 0.9446], ["O", 0.5636, 0.9747, 0.887], ["Ti", 0.5214, 0.5642, 0.7629], ["O", 0.4122, 0.5552, 0.8066], ["Ti", 0.5357, 0.8232, 0.7566], ["O", 0.176, 0.5247, 0.9606], ["Ti", 0.5504, 0.0608, 0.5821], ["O", 0.8401, 0.7381, 0.9386], ["Ti", 0.5122, 0.4609, 0.5679], ["Ti", 0.6107, 0.7983, 0.64], ["O", 0.0606, 0.6271, 0.7471], ["Ti", 0.5735, 0.3376, 0.8982], ["O", 0.5201, 0.4914, 0.9005], ["Ti", 0.5704, 0.6425, 0.9043], ["O", 0.1312, 0.9874, 0.5862], ["O", 0.2666, 0.6183, 0.6692], ["O", 0.3655, 0.101, 0.589], ["O", 0.7175, 0.6438, 0.8675], ["O", 0.9361, 0.9749, 0.5229], ["Ti", 0.3542, 0.6806, 0.8395], ["O", 0.3751, 0.274, 0.7405], ["O", 0.5482, 0.2783, 0.8433], ["O", 0.7318, 0.5354, 0.9518], ["O", 0.1535, 0.2623, 0.5989], ["O", 0.6334, 0.8908, 0.8013], ["O", 0.8057, 0.8719, 0.8685], ["Zr", 0.7929, 0.362, 0.7292], ["Ti", 0.8819, 0.6828, 0.6171], ["Ti", 0.2891, 0.25, 0.5727], ["O", 0.0744, 0.5398, 0.5069], ["O", 0.2006, 0.366, 0.6789], ["O", 0.5758, 0.2122, 0.5957], ["Ti", 0.3376, 0.7491, 0.6854], ["O", 0.7661, 0.3298, 0.7943], ["O", 0.3614, 0.3849, 0.985], ["O", 0.342, 0.8466, 0.5772], ["O", 0.9795, 0.2764, 0.8532], ["O", 0.9537, 0.5491, 0.6423], ["Ti", 0.2777, 0.9672, 0.606], ["O", 0.267, 0.077, 0.7419], ["O", 0.9662, 0.4033, 0.7008], ["Ti", 0.4299, 0.1164, 0.752]]}, "definitions": "The barrier for holes is the channel's valence edge less the insulator's, and that for electrons is the insulator's conduction edge less the channel's. By our own rule, the glass's valence edge passes over one filled level for every 20 anions, which in oxides usually puts it 0.2 to 0.7 eV under the highest, and with nitrogen can put it further. Its conduction edge passes over up to as many empty levels that are spread over fewer than ten atoms.", "run_times": ["r²SCAN and HSE06 on the channel's crystal in our DFT code (8 atoms): 227 s on 16 vCPUs (AMD EPYC).", "melt, quench and vibrations of the glass with PET-MAD, 6 runs (105 atoms): 916 to 2,461 s each on 4 vCPUs (AMD EPYC, Intel Xeon).", "r²SCAN relaxation of the glass in our DFT code, 6 runs (105 atoms): 199 to 940 s each on 16 vCPUs (AMD EPYC, Intel Xeon).", "levels of the glass in our DFT code, once with HSE06 and twice with dielectric-dependent PBE0, 6 runs (105 atoms): 274 to 733 s each on 16 vCPUs (AMD EPYC, Intel Xeon).", "melt and quench of the insulator on the channel with PET-MAD, 10 runs (224 atoms): 1,045 to 4,092 s each on 16 vCPUs (AMD EPYC).", "r²SCAN relaxation of the stack in our DFT code, 10 runs (224 atoms): 155 to 643 s each on 16 vCPUs (AMD EPYC, Intel Xeon)."]}